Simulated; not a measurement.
{"formula": "Cu2PS4", "space_group": "I-42m", "property": "orbital make-up of the electronic states", "method": {"name": "r²SCAN, with Löwdin's projections of the states", "program": "our DFT code", "known_error": "In our tests on 61 crystals, our DFT code and VASP agreed within 0.05 eV on a centre and 1 point on a share nine times in ten, but another choice of orbitals often changes a share by 10 to 60% of itself, and typically moves a centre by 0.1 eV, or by 0.3 for an early metal's d and 0.7 for a metal's p."}, "notes": ["Our DFT code projects the states on free atoms' orbitals, made orthogonal by Löwdin's method, and our own script averages over energy, so counts and shares are approximate.", "A shell's centre is the mean energy of the middle 80% of its filled states, over all its element's atoms, and its marks are the means around their 10% and 90% points. Its count includes its share of the bonds, so a formally empty shell has one too.", "Energies are from the Fermi level, and states are counted down to −12 eV, or −17 for P 3p and S 3p. A shell may have gaps between its marks, so its centre is a mean and needn't be a level. Weight in a distant band can pull a mark far out, and the centre too.", "Densities of states are of both spins, and are converged to about 5%, except beside narrow peaks and in dips. Those at the Fermi level are averaged over about 0.1 eV, so beside a steep edge they take in its tail.", "The rest of the states lies in shells that aren't named, such as most elements' outer s, or in no orbital, as between the atoms. Most metals' empty p shells aren't projected on, so their neighbours' counts and shares take in part of that weight."], "caution": "The crystal's structure or ground state is in some doubt; see the notes after the results.", "values": {"filled_shells": {"Cu 3d": {"electrons_per_atom": 9.6, "centre_eV": -2.19, "lower_mark_eV": -3.9, "upper_mark_eV": -0.8}, "P 3p": {"electrons_per_atom": 2.8, "centre_eV": null, "lower_mark_eV": null, "upper_mark_eV": -3.6}, "S 3p": {"electrons_per_atom": 4.6, "centre_eV": -3.5, "lower_mark_eV": -6.8, "upper_mark_eV": -0.6}}, "states_at_the_fermi_level_per_eV_per_atom": 0.69, "mean_states_per_eV_per_atom_in_ranges_from_the_fermi_level": {"−1.5 to 0 eV": 0.85, "−0.3 to 0 eV": 0.91, "0 to 0.3 eV": 0.43, "0 to 1.5 eV": 0.095}, "shares_at_the_fermi_level_percent": {"S 3p": 56, "Cu 3d": 39, "P 3p": 1, "the rest": 4}, "states_at_the_fermi_level_per_eV_per_atom_of_its_element": {"Cu 3d": 0.94, "P 3p": 0.032, "S 3p": 0.68}}, "structure": {"cell": {"a": 5.531, "c": 8.917}, "sites": [["Cu", "4d", 0, 0.5, 0.25], ["P", "2a", 0, 0, 0], ["S", "8i", 0.2238, 0.2238, 0.1214]], "relaxed_in": "r²SCAN", "starting_structure": "a calculated one from the Alexandria database"}, "ground_state": {"method": "r²SCAN", "program": "our DFT code", "energy_above_hull_meV_per_atom": 0, "magnetic_order": "ferromagnetic"}, "notes_on_the_results": {"notes": ["Part of P 3p lies far down, among the s bands, which pull its lower mark down to −13.9 eV, and can pull its centre too, which comes out at −8.19 eV, so neither is given as a value.", "Within 1.5 eV of the Fermi level the density of states, per eV and atom and averaged over about 0.1 eV, is highest (1.13) at the lower end of that range. Within 1.5 eV of the Fermi level it is lowest (0.000) at the upper end of that range.", "The remaining notes are on the crystal's structure and ground state.", "DFT often gives a metal weak moments that the real one lacks, so this one's may not be real."]}, "run_times": {"this_property": ["Our DFT code, r²SCAN single point with density of states (7 atoms, 8×8×8 k-mesh, 15×15×15 k-mesh for the density of states, spin-polarised): 41 s on 16 vCPUs (AMD EPYC)."]}}